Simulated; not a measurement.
{"formula": "CaTiO3", "space_group": "Cmcm", "property": "Seebeck coefficient against doping and temperature", "of": {"carriers": "electrons"}, "method": {"name": "Boltzmann equation at a constant relaxation time, on r²SCAN's bands with spin–orbit coupling", "program": "The DFT code and BoltzTraP2 26.3.1"}, "notes": ["BoltzTraP2 interpolated the bands from 263 k-points that symmetry leaves distinct, and misses further points near the edges by about 1 meV.", "Each mass is that of one parabolic band with as many electrons and the same conductivity or Seebeck coefficient.", "The values without an axis are for grains of all orientations side by side.", "While one sign of carrier conducts, the coefficient depends on how the relaxation time changes with energy, and not on its length. The second set of values has scattering in proportion to the density of states, which in doped crystals missed measurements by more, nearly always falling short, and sometimes had the wrong sign.", "Doping only moves the Fermi level in the static crystal's bands, which is crude at 10²¹ per cm³. Phonon drag and polarons are left out, and whether the crystal can be so doped or so heated isn't calculated.", "The remaining notes are on the crystal's structure and ground state.", "A real form can lie above another if it is made at high pressure or temperature. DFT can also misrank two forms, as r²SCAN puts rutile above anatase, and hcp Co above bcc.", "The gap in r²SCAN is typically 20 to 30% too narrow, by our tests."], "caution": "Some of these results are doubtful; see the notes after them.", "structure": {"cell": {"a": 7.599, "b": 7.675, "c": 7.668}, "sites": [["Ca", "4c", 0, 0.0097, 0.25], ["Ca", "4c", 0, 0.5148, 0.25], ["Ti", "8d", 0.25, 0.25, 0], ["O", "8e", 0.2052, 0, 0], ["O", "8f", 0, 0.2919, 0.0438], ["O", "8g", 0.2048, 0.745, 0.25]], "relaxed_in": "r²SCAN", "starting_structure": "a calculated one from the Materials Project"}, "values": {"net_doping_per_cm3": [1e+18, 1e+19, 1e+20, 1e+21], "seebeck_coefficient_microvolt_per_K": {"300 K": [-582, -386, -205, -79], "600 K": [-697, -500, -306, -138], "900 K": [-758, -559, -363, -180]}, "seebeck_coefficient_with_scattering_by_density_of_states_microvolt_per_K": {"300 K": [-496, -301, -132, -35], "600 K": [-613, -416, -227, -86], "900 K": [-683, -486, -292, -128]}, "seebeck_coefficient_by_axis_microvolt_per_K": {"a": {"300 K": [-660, -461, -261, -112], "600 K": [-758, -560, -362, -175], "900 K": [-804, -606, -408, -211]}, "b": {"300 K": [-569, -373, -194, -75], "600 K": [-687, -489, -297, -134], "900 K": [-750, -552, -356, -176]}, "c": {"300 K": [-580, -384, -202, -69], "600 K": [-686, -489, -295, -125], "900 K": [-743, -545, -349, -166]}}, "conductivity_over_relaxation_time_1e18_per_ohm_m_s": {"300 K": [0.035, 0.35, 3.4, 31], "600 K": [0.033, 0.33, 3.2, 30], "900 K": [0.031, 0.31, 3.0, 29]}, "conductivity_over_relaxation_time_by_axis_1e18_per_ohm_m_s": {"a": {"300 K": [0.0089, 0.091, 1.1, 17], "600 K": [0.014, 0.15, 1.5, 19], "900 K": [0.018, 0.18, 1.8, 20]}, "b": {"300 K": [0.044, 0.43, 4.1, 34], "600 K": [0.037, 0.37, 3.6, 32], "900 K": [0.033, 0.33, 3.3, 31]}, "c": {"300 K": [0.052, 0.52, 5.1, 43], "600 K": [0.046, 0.46, 4.5, 40], "900 K": [0.041, 0.41, 4.0, 36]}}, "fermi_level_above_the_conduction_band_bottom_eV": {"300 K": [-0.1, -0.04, 0.03, 0.16], "600 K": [-0.27, -0.15, -0.03, 0.14], "900 K": [-0.47, -0.29, -0.11, 0.11]}, "conductivity_mass_in_electron_masses": {"300 K": [0.81, 0.81, 0.82, 0.9], "600 K": [0.87, 0.87, 0.87, 0.93], "900 K": [0.92, 0.92, 0.93, 0.97]}, "seebeck_mass_in_electron_masses": {"300 K": [2.0, 2.0, 2.2, 2.7], "600 K": [2.4, 2.4, 2.5, 2.7], "900 K": [2.6, 2.6, 2.6, 2.7]}, "highest_power_factor_over_relaxation_time_1e10_W_per_m_K2_s": {"300 K": 19, "600 K": 58, "900 K": 93}, "doping_at_that_power_factor_per_cm3": {"300 K": 1e+21, "600 K": 1e+21, "900 K": 1e+21}, "seebeck_coefficient_at_that_power_factor_microvolt_per_K": {"300 K": -79, "600 K": -138, "900 K": -180}, "with_a_coefficient_of_at_least_100_microvolt_per_K": {"highest_power_factor_over_relaxation_time_1e10_W_per_m_K2_s": {"300 K": 19}, "doping_at_that_power_factor_per_cm3": {"300 K": 6e+20}, "seebeck_coefficient_at_that_power_factor_microvolt_per_K": {"300 K": -100}}, "gap_of_these_bands_eV": 2.56}, "ground_state": {"method": "r²SCAN", "program": "dft", "energy_above_hull_meV_per_atom": 12, "magnetic_order": "none"}, "notes_on_the_results": {"notes": ["The bands have a gap of 2.56 eV, against a gap of 2.56 eV without spin–orbit coupling.", "Within 0.3 eV of their bottom, the conduction bands have minima at Γ (one valley), at Γ (one valley, 0.03 eV higher), at Γ (one valley, 0.16 eV higher), at the zone-boundary point k = (0, 1, 0) (one valley, 0.19 eV higher) and further off at other points. Here k is in the reciprocal axes of the conventional cell. Valleys with a barrier of under 15 meV between them count as one.", "The highest power factor is sought among the dopings of 10¹⁷ to 10²¹ per cm³ that give the coefficient the carriers' own sign, and leave the Fermi level within 0.5 eV of the gap. At 300, 600 and 900 K it is still rising at one of those limits. At 300 K its coefficient is under 100 μV/K in size, so the carriers' own conduction of heat would leave a poor thermoelectric.", "The remaining notes are on the crystal's structure and ground state.", "The crystal lies 12 meV per atom above another structure of this formula, a measured one (COD 1567488) in space group Pnma."], "on_the_method": {"known_error": "In our only tests with gaps over 1 eV in r²SCAN, on three oxides and TiCoSb, whose gaps reach 2.2 eV, it fell short of all 14 measured coefficients, typically by a third."}}, "run_times": {"this_property": ["r²SCAN+SOC single point with band energies, 3 runs (20 atoms, 36 k-points): from 26 s (bands at 42 k-points) to 49 s (bands at 154 k-points) on 16 vCPUs (AMD EPYC), summing to 1.9 min.", "BoltzTraP2, band interpolation and Boltzmann transport (20 atoms, 18 bands, 263 irreducible k-points): 7 s on 4 vCPUs (AMD EPYC).", "BoltzTraP2, band interpolation and search for valleys (20 atoms, 18 bands, 263 irreducible k-points): 3 s on 4 vCPUs (AMD EPYC).", "Together these used 31 vCPU-minutes."]}}